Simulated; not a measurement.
{"formula": "P4O7Se", "space_group": "P-1", "property": "effective masses", "method": {"name": "r²SCAN+rVV10 without spin–orbit coupling or phonons, as the bare bands' conductivity masses, averaged over each edge's carriers at 300 K", "program": "The DFT code and BoltzTraP2 26.3.1"}, "notes": ["A carrier's mass is the harmonic mean over directions.", "The distance to the next band is the least at one k-point, among the states within 0.1 eV of the edge.", "Coordinates of k are in the reciprocal axes of the conventional cell.", "The remaining notes are on the crystal's structure and ground state.", "In a crystal of molecules, the gap in r²SCAN+rVV10 was typically 35 to 45% narrower than by G₀W₀ in our tests."], "caution": "Some of these results are doubtful; see the notes after them.", "values": {"electron_mass_mₑ": 1.6, "electron_masses_by_direction_mₑ": {"at 4° from c": 0.72, "normal to the bc plane": 2.7, "along b": 6.4}, "electron_density_of_states_mass_mₑ": 2.7, "effective_density_of_conduction_states_at_300_K_per_cm3": 1.1e+20, "conduction_bottom_at": "zone-boundary point k = (0, 0, 0.5)", "distance_to_the_next_conduction_band_eV": 0.07, "hole_mass_mₑ": 4.0, "hole_masses_by_direction_mₑ": {"at 19° from [110]": 2.3, "at 5° from [1−1−1]": 4.8, "at 10° from [1−11]": 8.7}, "hole_density_of_states_mass_mₑ": 4.0, "effective_density_of_valence_states_at_300_K_per_cm3": 2e+20, "valence_top_at": "zone-boundary point k = (0.5, 0, −0.5)", "distance_to_the_next_valence_band_eV": 0.01}, "structure": {"cell": {"a": 6.68, "b": 7.15, "c": 8.168, "alpha": 93.58, "beta": 104.96, "gamma": 94.52}, "sites": [["P", "2i", 0.1312, 0.2738, 0.2675], ["P", "2i", 0.2047, 0.0227, 0.8601], ["P", "2i", 0.2369, 0.7527, 0.6021], ["P", "2i", 0.2796, 0.6438, 0.9461], ["O", "2i", -0.0086, 0.7088, 0.5763], ["O", "2i", 0.0342, 0.0504, 0.192], ["O", "2i", 0.0259, 0.6166, 0.8742], ["O", "2i", 0.2538, 0.2202, 0.922], ["O", "2i", 0.2767, 0.9674, 0.6921], ["O", "2i", 0.3095, 0.8795, 0.9882], ["O", "2i", 0.3381, 0.6363, 0.7586], ["Se", "2i", 0.3462, 0.7189, 0.3934]], "relaxed_in": "r²SCAN+rVV10", "starting_structure": "a calculated one from the Materials Project"}, "ground_state": {"method": "r²SCAN+rVV10", "program": "dft", "energy_above_hull_meV_per_atom": 101, "magnetic_order": "none"}, "notes_on_the_results": {"on_the_method": {"known_error": "We have no test on crystals of molecules or on bands as narrow as its holes', whose masses depend strongly on the functional, and whose real carriers often hop as small polarons."}}, "run_times": {"this_property": ["r²SCAN+rVV10 single point with band energies, 6 runs (24 atoms, 36 k-points): from 6 s (bands at 1 k-point) to 29 s (bands at 320 k-points) on 16 vCPUs (AMD EPYC), summing to 1.9 min.", "BoltzTraP2, band interpolation and Boltzmann transport (24 atoms, 8 bands, 602 irreducible k-points): 6 s on 4 vCPUs (Intel Xeon).", "Together these used 31 vCPU-minutes."]}}